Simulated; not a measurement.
{"material": "Zr₂Rh on 4H-SiC(000-1)", "family": "contacts to silicon carbide", "design": {"semiconductor": "4H-SiC", "face": "(000-1)", "contact": "Zr2Rh"}, "name": "Zr₂Rh on 4H-SiC(000-1)", "semiconductor": "4H-SiC", "semiconductor_face": "(000-1)", "contact": "Zr2Rh", "contact_structure": "relaxed from COD 1524522", "contact_space_group": "I4/mcm", "spin": "none, so any magnetic order is left out", "terminating_element": null, "segregated_element": null, "method": "Periodic cells of alternating semiconductor and contact, each with two interfaces and its own orientation of the contact, which takes the strain. The learned potential PET-MAD chose each cell's endings and arrangement. Our DFT code then relaxed all but the semiconductor's middle in r²SCAN (PAW, 480 eV). A barrier joins r²SCAN's Fermi level to the bulk's HSE06 band edges through the electrostatic potential in that middle, with spin–orbit coupling in the valence edge. It is the named face's, and the interface energy is the mean of that face's and the opposite one's. The interface energy is against the bulk semiconductor and the strained contact, whose strain energy is the learned potential's, at the chemical potentials given, which are in the middle of any range that is left free, and against the pure element for any added atoms. That with no reservoir has each cell at the potentials that favour it least, of those that the two crystals allow. A relaxation has settled once its forces are under 0.12 eV/Å and the next step promises under 0.03 eV, or once they are under 0.35 eV/Å and two steps have gained under 0.03 eV.", "check_against_measurements": {"summary": "This method failed its comparison with measurements on such contacts. Against 8 published barriers of cleanly laid or reacted contacts on bare 6H-SiC, it was 0.39 eV off (root mean square), and 0.18 eV too high on average. Seven more, on oxygen-covered 3C-SiC, were 0.71 eV too low. Over all 15, the difference between two contacts was 0.51 eV off, which is worse than the 0.41 eV of predicting none, and had the right sign in only 12 of 23 pairs that differ by 0.2 eV or more. Most compounds, and interface energies, are unchecked. The calculated gaps are 0.11 to 0.14 eV under the measured ones in Hara's thesis (Kyoto University). So these values are this method's, and aren't known to be a real contact's.", "properties": {}}, "notes": ["on this polar face the barrier is rough, as the potential's slope in the semiconductor's middle is followed in a straight line to the face", "every interface is clean and at 0 K; the search lets the outer 3 to 4 Å of each crystal mix, which for a reactive metal can take up most or all of the contact, as that may be only 11 Å thick", "the search is short and can miss the lowest arrangement, and the barriers have no image lowering or band bending", "the k-mesh is shifted to leave out the zone's centre, so states at a band's very edge aren't sampled; a negative barrier means that the Fermi level lies in the band, and its size is rough", "VASP supplied the band edges' small steps from the k-mesh to the true extrema, and the spin–orbit shift", "the search could add or remove outer atoms, so the element that meets the contact needn't be the one that usually ends this face"], "caution": "Some of these results are doubtful; see the notes after them.", "electron_barrier_eV": 1.73, "hole_barrier_eV": 1.41, "hse06_band_gap_eV": 3.14, "interface_energy_J_per_m2": 0.95, "interface_energy_with_no_reservoir_J_per_m2": 1.43, "values_are": "means over the cells", "cells_without_a_result": 0, "barrier_standard_error_eV": 0.33, "barrier_standard_error_is": "from these cells' scatter", "chemical_potentials_against_the_elements_eV": {"Si": -0.36, "C": -0.36, "Zr": -0.44, "Rh": -0.89}, "cells": [{"contact_face": "(110)", "contact_strains_percent": [0.5, -5.9], "area_angstrom2": 24.6, "formula": "C24Rh7Si27Zr11", "electron_barrier_eV": 1.31, "hole_barrier_eV": 1.82, "interface_energy_J_per_m2": 0.78, "rough_electron_barrier_at_the_opposite_face_eV": 1.0, "k_mesh": [6, 6, 1], "largest_force_eV_per_angstrom": 0.069, "relaxation_settled": true, "thickest_mixed_layer_angstrom": 0.0, "contact_atoms": 18, "contact_atoms_over_3.6_angstrom_from_the_semiconductors": 12, "structure_from_the_learned_potential": {"lattice_angstrom": [[4.614, 2.664, 0.0], [-4.614, 2.664, 0.0], [0.506, -1.499, 36.094]], "species": ["Zr", "Zr", "Zr", "Rh", "Si", "Si", "Si", "C", "C", "C", "Si", "Si", "Si", "C", "C", "C", "Si", "Si", "Si", "C", "C", "C", "Si", "Si", "Si", "C", "C", "C", "Si", "Si", "Si", "C", "C", "C", "Si", "Si", "Si", "C", "C", "C", "Si", "Si", "Si", "C", "C", "C", "Si", "Si", "Si", "C", "C", "C", "Si", "Si", "Si", "Rh", "Rh", "Zr", "Zr", "Zr", "Zr", "Rh", "Rh", "Zr", "Zr", "Zr", "Zr", "Rh", "Rh"], "cartesian_positions_angstrom": [[-1.519, 0.896, -14.516], [-0.01, 3.563, -12.716], [-3.071, 3.543, -12.711], [3.076, 3.55, -12.049], [-1.533, 2.637, -10.386], [-0.021, 0.018, -10.386], [1.564, 2.681, -10.388], [0.002, 3.554, -9.822], [-3.073, 3.554, -9.823], [-1.535, 0.89, -9.662], [-3.074, 3.554, -7.887], [0.002, 3.554, -7.886], [-1.537, 0.889, -7.824], [-1.537, 4.428, -7.259], [1.528, 4.448, -7.259], [0.012, 1.784, -7.259], [0.006, 1.781, -5.352], [1.532, 4.445, -5.352], [-1.538, 4.435, -5.352], [1.538, 0.889, -4.724], [-1.538, 0.889, -4.734], [0.0, 3.553, -4.724], [1.538, 0.888, -2.832], [-1.538, 0.888, -2.832], [0.0, 3.552, -2.832], [-1.538, 2.664, -2.209], [0.0, 0.0, -2.209], [1.538, 2.664, -2.209], [-1.538, 2.664, -0.315], [0.0, 0.0, -0.315], [1.538, 2.664, -0.315], [1.538, 0.888, 0.315], [-1.538, 0.888, 0.315], [0.0, 3.552, 0.315], [1.538, 0.888, 2.203], [-1.538, 0.888, 2.203], [0.0, 3.552, 2.203], [0.0, 1.776, 2.826], [1.538, 4.44, 2.826], [-1.538, 4.44, 2.826], [-0.004, 1.777, 4.718], [1.538, 4.435, 4.718], [-1.535, 4.441, 4.719], [1.536, 0.886, 5.336], [-1.538, 0.888, 5.367], [0.001, 3.55, 5.366], [1.537, 0.886, 7.208], [0.001, 3.546, 7.258], [-1.54, 0.888, 7.259], [1.54, 2.65, 7.863], [-1.547, 2.67, 7.863], [0.005, -0.0, 7.864], [-1.737, 2.857, 9.732], [1.606, 2.393, 9.734], [0.142, 0.081, 9.738], [-0.206, 1.88, 11.197], [1.527, 4.209, 11.197], [3.314, 1.91, 11.933], [-2.454, 2.091, 13.768], [0.589, 2.149, 13.767], [3.613, 2.078, 15.14], [1.311, 3.404, 16.131], [-1.003, 2.085, 16.131], [1.301, 0.743, 16.915], [2.839, 3.384, 18.492], [-0.251, 3.411, 18.493], [1.291, 0.731, 19.967], [-1.015, 2.065, 20.953], [1.296, 3.394, 20.951]]}, "structure_relaxed_in_r2scan": {"lattice_angstrom": [[4.614, 2.664, 0.0], [-4.614, 2.664, 0.0], [0.524, -1.498, 36.076]], "species": ["Zr", "Zr", "Zr", "Rh", "Si", "Si", "Si", "C", "C", "C", "Si", "Si", "Si", "C", "C", "C", "Si", "Si", "Si", "C", "C", "C", "Si", "Si", "Si", "C", "C", "C", "Si", "Si", "Si", "C", "C", "C", "Si", "Si", "Si", "C", "C", "C", "Si", "Si", "Si", "C", "C", "C", "Si", "Si", "Si", "C", "C", "C", "Si", "Si", "Si", "Rh", "Rh", "Zr", "Zr", "Zr", "Zr", "Rh", "Rh", "Zr", "Zr", "Zr", "Zr", "Rh", "Rh"], "cartesian_positions_angstrom": [[-1.578, 0.867, -14.512], [-0.016, 3.56, -12.717], [-3.068, 3.532, -12.717], [3.072, 3.547, -12.072], [-1.538, 2.634, -10.393], [-0.025, 0.012, -10.395], [1.562, 2.675, -10.395], [-0.001, 3.549, -9.802], [-3.078, 3.549, -9.802], [-1.539, 0.885, -9.653], [-3.076, 3.548, -7.888], [-0.001, 3.55, -7.888], [-1.539, 0.886, -7.822], [-1.539, 4.426, -7.249], [1.527, 4.442, -7.248], [0.01, 1.779, -7.25], [0.006, 1.778, -5.352], [1.53, 4.442, -5.35], [-1.539, 4.433, -5.352], [1.538, 0.887, -4.72], [-1.538, 0.888, -4.73], [-0.002, 3.55, -4.72], [1.538, 0.888, -2.832], [-1.538, 0.888, -2.832], [0.0, 3.552, -2.832], [-1.538, 2.664, -2.209], [0.0, 0.0, -2.209], [1.538, 2.664, -2.209], [-1.538, 2.664, -0.315], [0.0, 0.0, -0.315], [1.538, 2.664, -0.315], [1.538, 0.888, 0.315], [-1.538, 0.888, 0.315], [0.0, 3.552, 0.315], [1.538, 0.888, 2.203], [-1.538, 0.888, 2.203], [0.0, 3.552, 2.203], [0.0, 1.776, 2.826], [1.538, 4.44, 2.826], [-1.538, 4.44, 2.826], [-0.004, 1.778, 4.722], [1.536, 4.435, 4.722], [-1.534, 4.443, 4.723], [1.539, 0.888, 5.33], [-1.54, 0.891, 5.366], [-0.0, 3.55, 5.367], [1.539, 0.89, 7.201], [-0.0, 3.549, 7.269], [-1.539, 0.891, 7.267], [1.539, 2.652, 7.87], [-1.551, 2.672, 7.871], [0.009, 0.005, 7.853], [-1.811, 2.849, 9.745], [1.568, 2.334, 9.742], [0.248, 0.149, 9.711], [-0.285, 1.877, 11.215], [1.474, 4.14, 11.21], [3.382, 1.951, 11.979], [-2.445, 2.088, 13.774], [0.596, 2.155, 13.78], [3.627, 2.08, 15.122], [1.306, 3.347, 16.11], [-1.049, 2.1, 16.099], [1.272, 0.718, 16.956], [2.796, 3.36, 18.493], [-0.305, 3.389, 18.482], [1.258, 0.715, 19.969], [-1.042, 2.012, 20.969], [1.242, 3.389, 20.956]]}}, {"contact_face": "(101)", "contact_strains_percent": [4.2, -1.5], "area_angstrom2": 57.4, "formula": "C57Rh12Si64Zr26", "electron_barrier_eV": 1.04, "hole_barrier_eV": 2.1, "interface_energy_J_per_m2": 1.12, "rough_electron_barrier_at_the_opposite_face_eV": 1.21, "k_mesh": [6, 4, 1], "largest_force_eV_per_angstrom": 0.093, "relaxation_settled": true, "thickest_mixed_layer_angstrom": 2.0, "contact_atoms": 38, "contact_atoms_over_3.6_angstrom_from_the_semiconductors": 20, "structure_from_the_learned_potential": {"lattice_angstrom": [[4.614, 2.664, 0.0], [-7.689, 7.991, 0.0], [1.254, -2.271, 35.617]], "species": ["Zr", "Zr", "Rh", "Rh", "Zr", "Zr", "Zr", "Zr", "Rh", "Rh", "Zr", "Zr", "C", "Si", "Si", "Si", "Si", "Si", "Si", "Si", "Si", "C", "C", "C", "C", "C", "C", "C", "Si", "Si", "Si", "Si", "Si", "Si", "Si", "C", "C", "C", "C", "C", "C", "C", "Si", "Si", "Si", "Si", "Si", "Si", "Si", "C", "C", "C", "C", "C", "C", "C", "Si", "Si", "Si", "Si", "Si", "Si", "Si", "C", "C", "C", "C", "C", "C", "C", "Si", "Si", "Si", "Si", "Si", "Si", "Si", "C", "C", "C", "C", "C", "C", "C", "Si", "Si", "Si", "Si", "Si", "Si", "Si", "C", "C", "C", "C", "C", "C", "C", "Si", "Si", "Si", "Si", "Si", "Si", "Si", "C", "C", "C", "C", "C", "C", "C", "Si", "Si", "Si", "Si", "Si", "Si", "Si", "C", "C", "C", "C", "C", "C", "C", "Zr", "Si", "Si", "Zr", "Si", "Si", "Si", "Si", "Si", "Rh", "Zr", "Zr", "Zr", "Zr", "Rh", "Zr", "Zr", "Rh", "Rh", "Zr", "Zr", "Zr", "Zr", "Rh", "Rh", "Zr", "Zr", "Zr", "Zr", "Rh", "Rh", "Zr", "Zr"], "cartesian_positions_angstrom": [[-1.57, 7.815, -15.278], [0.042, 2.578, -15.184], [-1.482, 5.121, -14.942], [-3.059, 10.402, -14.892], [1.264, 5.761, -14.828], [-5.028, 8.435, -14.58], [-3.666, 5.992, -13.038], [2.808, 3.597, -12.921], [-0.959, 6.863, -12.719], [0.948, 1.443, -12.659], [-2.601, 9.15, -12.627], [-0.51, 3.957, -12.54], [-4.723, 8.001, -12.404], [1.385, 5.922, -12.261], [-4.633, 7.978, -10.526], [1.465, 2.594, -10.492], [0.014, 0.098, -10.469], [-1.434, 7.894, -10.455], [-1.637, 2.664, -10.335], [-3.003, 5.302, -10.335], [0.007, 5.392, -10.245], [-3.045, 8.88, -9.941], [3.018, 3.53, -9.847], [-0.038, 3.551, -9.828], [-4.569, 6.216, -9.809], [-6.129, 8.868, -9.75], [-1.525, 6.219, -9.641], [-3.084, 3.571, -9.6], [-3.058, 8.883, -7.965], [3.057, 3.539, -7.91], [-4.599, 6.22, -7.895], [-6.143, 8.873, -7.887], [-0.015, 3.553, -7.88], [-1.535, 6.23, -7.79], [-3.078, 3.562, -7.762], [-4.597, 9.762, -7.299], [-0.012, 1.77, -7.294], [-6.151, 7.096, -7.29], [-3.085, 7.129, -7.262], [1.531, 4.419, -7.25], [-1.525, 4.444, -7.207], [-0.001, 7.129, -7.206], [-0.003, 1.773, -5.37], [-6.154, 7.102, -5.373], [-4.605, 9.766, -5.376], [-0.001, 7.118, -5.326], [-3.083, 7.119, -5.356], [1.538, 4.427, -5.346], [-1.529, 4.44, -5.324], [1.54, 0.89, -4.745], [-4.616, 6.229, -4.72], [-3.075, 8.886, -4.728], [-3.076, 3.547, -4.719], [-1.544, 6.223, -4.718], [3.079, 3.546, -4.732], [0.004, 3.543, -4.718], [1.538, 0.888, -2.832], [-4.614, 6.215, -2.832], [-3.076, 8.879, -2.832], [-3.076, 3.552, -2.832], [-1.538, 6.215, -2.832], [3.076, 3.552, -2.832], [0.0, 3.552, -2.832], [-4.614, 7.991, -2.209], [-3.076, 5.327, -2.209], [-1.538, 7.991, -2.209], [-1.538, 2.664, -2.209], [0.0, 5.327, -2.209], [0.0, 0.0, -2.209], [1.538, 2.664, -2.209], [-4.614, 7.991, -0.315], [-3.076, 5.327, -0.315], [-1.538, 7.991, -0.315], [-1.538, 2.664, -0.315], [0.0, 5.327, -0.315], [0.0, 0.0, -0.315], [1.538, 2.664, -0.315], [1.538, 0.888, 0.315], [-4.614, 6.215, 0.315], [-3.076, 8.879, 0.315], [-3.076, 3.552, 0.315], [-1.538, 6.215, 0.315], [3.076, 3.552, 0.315], [0.0, 3.552, 0.315], [1.538, 0.888, 2.203], [-4.614, 6.215, 2.203], [-3.076, 8.879, 2.203], [-3.076, 3.552, 2.203], [-1.538, 6.215, 2.203], [3.076, 3.552, 2.203], [0.0, 3.552, 2.203], [0.0, 1.776, 2.826], [-6.152, 7.103, 2.826], [-4.614, 9.767, 2.826], [0.0, 7.103, 2.826], [-3.076, 7.103, 2.826], [1.538, 4.44, 2.826], [-1.538, 4.44, 2.826], [-0.001, 1.773, 4.712], [-6.162, 7.107, 4.725], [-4.609, 9.765, 4.714], [0.004, 7.102, 4.723], [-3.08, 7.106, 4.724], [1.547, 4.44, 4.709], [-1.54, 4.435, 4.708], [1.543, 0.899, 5.345], [-4.629, 6.226, 5.372], [-3.08, 8.874, 5.386], [-3.071, 3.547, 5.356], [-1.541, 6.215, 5.346], [3.08, 3.537, 5.35], [0.009, 3.552, 5.32], [-0.015, 3.552, 7.185], [-1.548, 6.19, 7.216], [1.543, 0.915, 7.224], [-4.628, 6.21, 7.258], [3.055, 3.528, 7.238], [-3.033, 3.506, 7.255], [-3.099, 8.885, 7.29], [-3.104, 5.295, 7.82], [-1.501, 2.638, 7.825], [0.007, 5.302, 7.82], [-7.641, 8.007, 7.892], [-1.558, 7.95, 7.932], [1.498, 2.688, 7.922], [-4.657, 8.03, 7.952], [-0.205, 1.801, 9.511], [-3.408, 5.52, 9.678], [0.024, 5.328, 9.687], [-6.151, 6.966, 9.762], [-1.642, 7.07, 9.76], [-4.317, 8.855, 9.822], [2.116, 3.138, 9.933], [-1.873, 4.73, 11.3], [-3.46, 10.408, 11.528], [0.337, 3.88, 11.504], [0.12, 6.932, 11.8], [-3.31, 7.392, 11.923], [1.732, 1.346, 12.073], [-1.754, 1.994, 12.476], [-6.064, 6.584, 12.551], [-1.788, 4.999, 13.922], [-3.444, 10.301, 14.178], [0.832, 5.62, 14.205], [-5.24, 8.249, 14.55], [0.913, 2.861, 14.616], [-5.02, 5.479, 14.701], [-3.136, 7.582, 16.135], [-1.694, 2.216, 16.015], [3.082, 2.058, 16.562], [-3.05, 4.72, 16.372], [-6.518, 8.134, 16.946], [-0.389, 5.436, 16.775], [-5.09, 5.662, 18.171], [0.994, 3.116, 18.117], [-0.808, 1.134, 18.533], [-2.441, 6.427, 18.549], [-3.772, 8.94, 18.96], [-2.325, 3.614, 18.868]]}, "structure_relaxed_in_r2scan": {"lattice_angstrom": [[4.614, 2.664, 0.0], [-7.689, 7.991, 0.0], [1.334, -2.167, 35.636]], "species": ["Zr", "Zr", "Rh", "Rh", "Zr", "Zr", "Zr", "Zr", "Rh", "Rh", "Zr", "Zr", "C", "Si", "Si", "Si", "Si", "Si", "Si", "Si", "Si", "C", "C", "C", "C", "C", "C", "C", "Si", "Si", "Si", "Si", "Si", "Si", "Si", "C", "C", "C", "C", "C", "C", "C", "Si", "Si", "Si", "Si", "Si", "Si", "Si", "C", "C", "C", "C", "C", "C", "C", "Si", "Si", "Si", "Si", "Si", "Si", "Si", "C", "C", "C", "C", "C", "C", "C", "Si", "Si", "Si", "Si", "Si", "Si", "Si", "C", "C", "C", "C", "C", "C", "C", "Si", "Si", "Si", "Si", "Si", "Si", "Si", "C", "C", "C", "C", "C", "C", "C", "Si", "Si", "Si", "Si", "Si", "Si", "Si", "C", "C", "C", "C", "C", "C", "C", "Si", "Si", "Si", "Si", "Si", "Si", "Si", "C", "C", "C", "C", "C", "C", "C", "Zr", "Si", "Si", "Zr", "Si", "Si", "Si", "Si", "Si", "Rh", "Zr", "Zr", "Zr", "Zr", "Rh", "Zr", "Zr", "Rh", "Rh", "Zr", "Zr", "Zr", "Zr", "Rh", "Rh", "Zr", "Zr", "Zr", "Zr", "Rh", "Rh", "Zr", "Zr"], "cartesian_positions_angstrom": [[-1.632, 7.717, -15.253], [0.059, 2.546, -15.296], [-1.484, 5.064, -14.946], [-3.088, 10.336, -14.929], [1.254, 5.681, -14.865], [-5.003, 8.358, -14.56], [-3.678, 5.953, -13.055], [2.735, 3.498, -13.106], [-0.932, 6.774, -12.603], [0.825, 1.378, -12.688], [-2.581, 9.099, -12.623], [-0.513, 3.895, -12.612], [-4.75, 7.984, -12.395], [1.418, 5.825, -12.317], [-4.643, 7.987, -10.518], [1.465, 2.617, -10.513], [0.005, 0.109, -10.474], [-1.422, 7.898, -10.42], [-1.637, 2.665, -10.348], [-2.988, 5.34, -10.364], [0.001, 5.407, -10.289], [-3.041, 8.89, -9.933], [3.02, 3.544, -9.82], [-0.042, 3.563, -9.821], [-4.568, 6.234, -9.783], [-6.132, 8.883, -9.752], [-1.516, 6.219, -9.618], [-3.084, 3.59, -9.625], [-3.055, 8.891, -7.959], [3.056, 3.547, -7.905], [-4.594, 6.23, -7.886], [-6.143, 8.885, -7.893], [-0.016, 3.561, -7.883], [-1.528, 6.231, -7.782], [-3.078, 3.572, -7.784], [-4.596, 9.769, -7.286], [-0.009, 1.779, -7.283], [-6.148, 7.108, -7.279], [-3.076, 7.134, -7.249], [1.529, 4.433, -7.245], [-1.527, 4.445, -7.2], [0.006, 7.133, -7.198], [-0.002, 1.778, -5.369], [-6.154, 7.106, -5.371], [-4.604, 9.769, -5.375], [0.003, 7.12, -5.325], [-3.08, 7.122, -5.352], [1.537, 4.433, -5.348], [-1.529, 4.44, -5.324], [1.541, 0.893, -4.74], [-4.614, 6.231, -4.716], [-3.074, 8.889, -4.723], [-3.075, 3.55, -4.713], [-1.541, 6.224, -4.714], [3.079, 3.551, -4.729], [0.004, 3.547, -4.714], [1.538, 0.888, -2.832], [-4.614, 6.215, -2.832], [-3.076, 8.879, -2.832], [-3.076, 3.552, -2.832], [-1.538, 6.215, -2.832], [3.076, 3.552, -2.832], [0.0, 3.552, -2.832], [-4.614, 7.991, -2.209], [-3.076, 5.327, -2.209], [-1.538, 7.991, -2.209], [-1.538, 2.664, -2.209], [0.0, 5.327, -2.209], [0.0, 0.0, -2.209], [1.538, 2.664, -2.209], [-4.614, 7.991, -0.315], [-3.076, 5.327, -0.315], [-1.538, 7.991, -0.315], [-1.538, 2.664, -0.315], [0.0, 5.327, -0.315], [0.0, 0.0, -0.315], [1.538, 2.664, -0.315], [1.538, 0.888, 0.315], [-4.614, 6.215, 0.315], [-3.076, 8.879, 0.315], [-3.076, 3.552, 0.315], [-1.538, 6.215, 0.315], [3.076, 3.552, 0.315], [0.0, 3.552, 0.315], [1.538, 0.888, 2.203], [-4.614, 6.215, 2.203], [-3.076, 8.879, 2.203], [-3.076, 3.552, 2.203], [-1.538, 6.215, 2.203], [3.076, 3.552, 2.203], [0.0, 3.552, 2.203], [0.0, 1.776, 2.826], [-6.152, 7.103, 2.826], [-4.614, 9.767, 2.826], [0.0, 7.103, 2.826], [-3.076, 7.103, 2.826], [1.538, 4.44, 2.826], [-1.538, 4.44, 2.826], [-0.0, 1.773, 4.714], [-6.162, 7.104, 4.727], [-4.608, 9.762, 4.714], [-0.002, 7.097, 4.727], [-3.085, 7.101, 4.729], [1.544, 4.439, 4.711], [-1.543, 4.432, 4.713], [1.545, 0.898, 5.34], [-4.634, 6.218, 5.37], [-3.079, 8.871, 5.383], [-3.076, 3.545, 5.354], [-1.548, 6.209, 5.351], [3.078, 3.535, 5.345], [0.008, 3.551, 5.321], [-0.024, 3.55, 7.194], [-1.559, 6.182, 7.23], [1.536, 0.901, 7.221], [-4.632, 6.196, 7.262], [3.049, 3.53, 7.236], [-3.049, 3.503, 7.255], [-3.111, 8.877, 7.293], [-3.116, 5.29, 7.831], [-1.515, 2.639, 7.816], [-0.006, 5.301, 7.825], [-7.646, 8.007, 7.873], [-1.572, 7.937, 7.934], [1.498, 2.673, 7.911], [-4.659, 8.011, 7.941], [-0.222, 1.796, 9.502], [-3.415, 5.51, 9.701], [0.018, 5.346, 9.7], [-6.193, 6.98, 9.756], [-1.662, 7.09, 9.792], [-4.293, 8.822, 9.853], [2.132, 3.099, 9.895], [-1.836, 4.744, 11.337], [-3.5, 10.414, 11.529], [0.361, 3.822, 11.404], [0.143, 6.968, 11.827], [-3.312, 7.374, 11.962], [1.699, 1.323, 12.084], [-1.762, 2.01, 12.519], [-6.157, 6.559, 12.598], [-1.784, 5.061, 13.95], [-3.47, 10.339, 14.199], [0.843, 5.679, 14.254], [-5.242, 8.287, 14.551], [0.908, 2.899, 14.653], [-4.97, 5.516, 14.717], [-3.077, 7.586, 16.159], [-1.706, 2.241, 16.051], [3.092, 2.113, 16.572], [-3.053, 4.764, 16.401], [-6.46, 8.139, 16.931], [-0.357, 5.492, 16.794], [-5.036, 5.712, 18.232], [1.021, 3.154, 18.092], [-0.734, 1.202, 18.529], [-2.365, 6.418, 18.57], [-3.675, 8.978, 18.966], [-2.308, 3.659, 18.892]]}}, {"contact_face": "(112)", "contact_strains_percent": [0.5, -1.2], "area_angstrom2": 49.2, "formula": "C48Rh12Si52Zr23", "electron_barrier_eV": 2.19, "hole_barrier_eV": 0.94, "interface_energy_J_per_m2": 1.16, "rough_electron_barrier_at_the_opposite_face_eV": 0.98, "k_mesh": [6, 4, 1], "largest_force_eV_per_angstrom": 0.075, "relaxation_settled": true, "thickest_mixed_layer_angstrom": 0.0, "contact_atoms": 35, "contact_atoms_over_3.6_angstrom_from_the_semiconductors": 22, "structure_from_the_learned_potential": {"lattice_angstrom": [[4.614, 2.664, 0.0], [-4.614, 7.991, 0.0], [1.732, -0.791, 35.575]], "species": ["Zr", "Zr", "Rh", "Rh", "Zr", "Zr", "Zr", "Zr", "Zr", "Rh", "Rh", "Si", "Si", "Si", "Si", "Si", "Si", "C", "C", "C", "C", "C", "C", "Si", "Si", "Si", "Si", "Si", "Si", "C", "C", "C", "C", "C", "C", "Si", "Si", "Si", "Si", "Si", "Si", "C", "C", "C", "C", "C", "C", "Si", "Si", "Si", "Si", "Si", "Si", "C", "C", "C", "C", "C", "C", "Si", "Si", "Si", "Si", "Si", "Si", "C", "C", "C", "C", "C", "C", "Si", "Si", "Si", "Si", "Si", "Si", "C", "C", "C", "C", "C", "C", "Si", "Si", "Si", "Si", "Si", "Si", "C", "C", "C", "C", "C", "C", "Si", "Si", "Si", "Si", "Si", "Si", "C", "C", "C", "C", "C", "C", "Si", "Si", "Si", "Si", "Zr", "Zr", "Rh", "Zr", "Rh", "Zr", "Zr", "Rh", "Rh", "Zr", "Zr", "Zr", "Rh", "Zr", "Rh", "Zr", "Zr", "Zr", "Rh", "Zr", "Rh", "Zr", "Zr", "Zr"], "cartesian_positions_angstrom": [[0.259, 0.477, -15.287], [-2.413, 5.956, -14.83], [2.313, 2.198, -14.954], [0.174, 6.669, -14.826], [0.041, 3.695, -14.432], [-0.09, 8.831, -12.71], [1.548, 6.211, -12.594], [3.034, 3.643, -12.638], [1.53, 0.892, -12.573], [-1.545, 6.123, -12.369], [0.013, 3.602, -11.985], [-3.016, 5.379, -10.434], [-0.024, 10.638, -10.444], [-1.519, 7.922, -10.43], [1.508, 2.687, -10.348], [-0.036, 5.328, -10.328], [-1.509, 2.692, -10.336], [0.006, 8.866, -9.842], [-3.074, 8.861, -9.85], [1.535, 6.24, -9.823], [3.073, 3.559, -9.81], [-1.53, 6.217, -9.672], [-0.001, 3.563, -9.621], [0.002, 8.875, -7.91], [-3.078, 8.872, -7.913], [1.54, 6.23, -7.88], [3.079, 3.558, -7.882], [-1.538, 6.216, -7.82], [-0.0, 3.56, -7.794], [-1.541, 9.764, -7.297], [-3.089, 7.109, -7.27], [0.006, 7.113, -7.258], [0.007, 1.763, -7.259], [1.552, 4.454, -7.249], [-1.549, 4.442, -7.224], [-1.54, 9.765, -5.369], [0.004, 1.768, -5.352], [0.004, 7.11, -5.351], [-3.083, 7.108, -5.359], [1.547, 4.447, -5.345], [-1.544, 4.441, -5.335], [-0.003, 8.884, -4.73], [1.541, 0.888, -4.729], [1.534, 6.218, -4.715], [-1.54, 6.222, -4.728], [3.078, 3.547, -4.729], [0.003, 3.551, -4.728], [0.0, 8.879, -2.832], [1.538, 0.888, -2.832], [1.538, 6.215, -2.832], [-1.538, 6.215, -2.832], [3.076, 3.552, -2.832], [0.0, 3.552, -2.832], [-3.076, 5.327, -2.209], [-1.538, 7.991, -2.209], [-1.538, 2.664, -2.209], [0.0, 5.327, -2.209], [0.0, 0.0, -2.209], [1.538, 2.664, -2.209], [-3.076, 5.327, -0.315], [-1.538, 7.991, -0.315], [-1.538, 2.664, -0.315], [0.0, 5.327, -0.315], [0.0, 0.0, -0.315], [1.538, 2.664, -0.315], [0.0, 8.879, 0.315], [1.538, 0.888, 0.315], [1.538, 6.215, 0.315], [-1.538, 6.215, 0.315], [3.076, 3.552, 0.315], [0.0, 3.552, 0.315], [0.0, 8.879, 2.203], [1.538, 0.888, 2.203], [1.538, 6.215, 2.203], [-1.538, 6.215, 2.203], [3.076, 3.552, 2.203], [0.0, 3.552, 2.203], [-1.538, 9.767, 2.826], [0.0, 1.776, 2.826], [0.0, 7.103, 2.826], [-3.076, 7.103, 2.826], [1.538, 4.44, 2.826], [-1.538, 4.44, 2.826], [-1.532, 9.756, 4.717], [0.006, 1.777, 4.71], [-0.007, 7.1, 4.746], [-3.073, 7.091, 4.732], [1.539, 4.452, 4.718], [-1.548, 4.45, 4.732], [0.001, 8.876, 5.378], [1.54, 0.876, 5.331], [1.532, 6.223, 5.386], [-1.542, 6.213, 5.399], [3.081, 3.546, 5.316], [-0.002, 3.563, 5.316], [3.081, 3.534, 7.187], [-0.004, 3.579, 7.193], [-3.057, 8.85, 7.216], [-0.014, 8.87, 7.294], [1.521, 6.208, 7.309], [-1.523, 6.232, 7.342], [1.528, 2.654, 7.734], [3.092, 5.302, 7.772], [-0.003, 0.009, 7.86], [-1.546, 8.009, 7.919], [0.003, 5.306, 7.933], [-3.075, 5.339, 7.949], [1.244, 2.535, 9.567], [-1.175, 2.432, 9.586], [0.065, 0.327, 9.779], [1.366, 8.084, 9.883], [-1.555, 8.439, 10.194], [0.048, 5.086, 10.217], [2.372, 6.274, 11.186], [2.551, 3.408, 11.631], [-1.804, 6.374, 11.726], [0.603, 7.61, 12.587], [-3.935, 8.165, 12.835], [-1.481, 9.107, 13.105], [0.965, 5.069, 13.334], [-0.868, 3.151, 13.357], [-1.594, 6.331, 14.4], [2.111, 3.09, 14.817], [-0.296, 4.318, 15.762], [-0.065, 9.046, 15.639], [-2.904, 8.439, 15.52], [1.558, 6.409, 15.795], [-0.384, 1.763, 16.62], [-1.51, 6.444, 17.357], [-3.993, 7.544, 18.016], [1.114, 4.411, 18.189], [-1.556, 3.794, 18.238], [2.56, 1.771, 18.059], [0.762, 7.652, 19.089], [-0.555, 1.678, 19.743]]}, "structure_relaxed_in_r2scan": {"lattice_angstrom": [[4.614, 2.664, 0.0], [-4.614, 7.991, 0.0], [1.691, -0.827, 35.579]], "species": ["Zr", "Zr", "Rh", "Rh", "Zr", "Zr", "Zr", "Zr", "Zr", "Rh", "Rh", "Si", "Si", "Si", "Si", "Si", "Si", "C", "C", "C", "C", "C", "C", "Si", "Si", "Si", "Si", "Si", "Si", "C", "C", "C", "C", "C", "C", "Si", "Si", "Si", "Si", "Si", "Si", "C", "C", "C", "C", "C", "C", "Si", "Si", "Si", "Si", "Si", "Si", "C", "C", "C", "C", "C", "C", "Si", "Si", "Si", "Si", "Si", "Si", "C", "C", "C", "C", "C", "C", "Si", "Si", "Si", "Si", "Si", "Si", "C", "C", "C", "C", "C", "C", "Si", "Si", "Si", "Si", "Si", "Si", "C", "C", "C", "C", "C", "C", "Si", "Si", "Si", "Si", "Si", "Si", "C", "C", "C", "C", "C", "C", "Si", "Si", "Si", "Si", "Zr", "Zr", "Rh", "Zr", "Rh", "Zr", "Zr", "Rh", "Rh", "Zr", "Zr", "Zr", "Rh", "Zr", "Rh", "Zr", "Zr", "Zr", "Rh", "Zr", "Rh", "Zr", "Zr", "Zr"], "cartesian_positions_angstrom": [[0.255, 0.467, -15.268], [-2.415, 5.923, -14.896], [2.348, 2.183, -14.957], [0.155, 6.732, -14.832], [0.044, 3.677, -14.472], [-0.053, 8.804, -12.765], [1.507, 6.197, -12.578], [3.012, 3.648, -12.677], [1.573, 0.865, -12.545], [-1.585, 6.104, -12.433], [-0.002, 3.596, -12.028], [-3.012, 5.388, -10.435], [-0.044, 10.623, -10.448], [-1.498, 7.914, -10.448], [1.504, 2.682, -10.384], [-0.063, 5.319, -10.354], [-1.509, 2.682, -10.355], [0.008, 8.862, -9.809], [-3.078, 8.848, -9.858], [1.529, 6.235, -9.833], [3.065, 3.552, -9.796], [-1.53, 6.219, -9.652], [-0.003, 3.556, -9.634], [0.003, 8.872, -7.899], [-3.077, 8.867, -7.921], [1.536, 6.223, -7.891], [3.075, 3.553, -7.884], [-1.539, 6.215, -7.814], [-0.001, 3.553, -7.805], [-1.543, 9.76, -7.29], [-3.088, 7.108, -7.258], [0.008, 7.108, -7.248], [0.006, 1.759, -7.259], [1.549, 4.45, -7.249], [-1.55, 4.434, -7.225], [-1.54, 9.764, -5.369], [0.004, 1.765, -5.356], [0.006, 7.107, -5.348], [-3.083, 7.108, -5.356], [1.545, 4.445, -5.348], [-1.545, 4.437, -5.338], [-0.003, 8.882, -4.729], [1.541, 0.888, -4.729], [1.535, 6.215, -4.716], [-1.54, 6.219, -4.729], [3.078, 3.547, -4.731], [0.003, 3.548, -4.731], [0.0, 8.879, -2.832], [1.538, 0.888, -2.832], [1.538, 6.215, -2.832], [-1.538, 6.215, -2.832], [3.076, 3.552, -2.832], [0.0, 3.552, -2.832], [-3.076, 5.327, -2.209], [-1.538, 7.991, -2.209], [-1.538, 2.664, -2.209], [0.0, 5.327, -2.209], [0.0, 0.0, -2.209], [1.538, 2.664, -2.209], [-3.076, 5.327, -0.315], [-1.538, 7.991, -0.315], [-1.538, 2.664, -0.315], [0.0, 5.327, -0.315], [0.0, 0.0, -0.315], [1.538, 2.664, -0.315], [0.0, 8.879, 0.315], [1.538, 0.888, 0.315], [1.538, 6.215, 0.315], [-1.538, 6.215, 0.315], [3.076, 3.552, 0.315], [0.0, 3.552, 0.315], [0.0, 8.879, 2.203], [1.538, 0.888, 2.203], [1.538, 6.215, 2.203], [-1.538, 6.215, 2.203], [3.076, 3.552, 2.203], [0.0, 3.552, 2.203], [-1.538, 9.767, 2.826], [0.0, 1.776, 2.826], [0.0, 7.103, 2.826], [-3.076, 7.103, 2.826], [1.538, 4.44, 2.826], [-1.538, 4.44, 2.826], [-1.532, 9.757, 4.719], [0.005, 1.776, 4.712], [-0.006, 7.101, 4.744], [-3.071, 7.092, 4.732], [1.539, 4.452, 4.719], [-1.546, 4.45, 4.732], [0.004, 8.88, 5.377], [1.539, 0.876, 5.33], [1.534, 6.224, 5.378], [-1.539, 6.214, 5.391], [3.08, 3.545, 5.317], [-0.001, 3.562, 5.314], [3.075, 3.537, 7.188], [-0.005, 3.582, 7.188], [-3.06, 8.852, 7.214], [-0.014, 8.875, 7.293], [1.52, 6.209, 7.299], [-1.516, 6.23, 7.332], [1.528, 2.654, 7.738], [3.09, 5.308, 7.774], [-0.01, 0.014, 7.875], [-1.544, 8.005, 7.914], [0.008, 5.308, 7.936], [-3.071, 5.342, 7.933], [1.223, 2.573, 9.57], [-1.2, 2.487, 9.598], [0.009, 0.392, 9.798], [1.438, 8.06, 9.847], [-1.554, 8.507, 10.149], [0.034, 5.118, 10.23], [2.343, 6.26, 11.242], [2.538, 3.448, 11.652], [-1.86, 6.47, 11.686], [0.569, 7.657, 12.532], [-3.966, 8.193, 12.897], [-1.462, 9.103, 13.171], [0.964, 5.129, 13.386], [-0.768, 3.102, 13.331], [-1.591, 6.32, 14.375], [2.116, 3.096, 14.825], [-0.346, 4.313, 15.76], [-0.072, 9.015, 15.676], [-2.861, 8.397, 15.563], [1.536, 6.387, 15.786], [-0.323, 1.778, 16.583], [-1.524, 6.407, 17.405], [-3.98, 7.558, 18.037], [1.104, 4.386, 18.198], [-1.573, 3.731, 18.205], [2.577, 1.746, 18.089], [0.718, 7.593, 19.055], [-0.592, 1.66, 19.723]]}}, {"contact_face": "(100)", "contact_strains_percent": [-5.2, -5.9], "area_angstrom2": 32.8, "formula": "C28Rh8Si30Zr18", "electron_barrier_eV": 2.38, "hole_barrier_eV": 0.76, "interface_energy_J_per_m2": 0.73, "rough_electron_barrier_at_the_opposite_face_eV": 1.01, "k_mesh": [6, 4, 1], "largest_force_eV_per_angstrom": 0.11, "relaxation_settled": true, "thickest_mixed_layer_angstrom": 0.0, "contact_atoms": 26, "contact_atoms_over_3.6_angstrom_from_the_semiconductors": 16, "structure_from_the_learned_potential": {"lattice_angstrom": [[4.614, 2.664, 0.0], [-3.076, 5.327, 0.0], [1.586, 0.93, 33.803]], "species": ["Rh", "Rh", "Zr", "Zr", "Zr", "Zr", "Si", "Si", "Si", "Si", "C", "C", "C", "C", "Si", "Si", "Si", "Si", "C", "C", "C", "C", "Si", "Si", "Si", "Si", "C", "C", "C", "C", "Si", "Si", "Si", "Si", "C", "C", "C", "C", "Si", "Si", "Si", "Si", "C", "C", "C", "C", "Si", "Si", "Si", "Si", "C", "C", "C", "C", "Si", "Si", "Si", "Si", "C", "C", "C", "C", "Si", "Si", "Zr", "Zr", "Rh", "Rh", "Zr", "Zr", "Zr", "Zr", "Rh", "Rh", "Zr", "Zr", "Zr", "Zr", "Rh", "Rh", "Zr", "Zr", "Zr", "Zr"], "cartesian_positions_angstrom": [[1.52, 1.78, -12.191], [3.824, 3.107, -12.191], [-1.572, 4.506, -10.26], [1.579, 4.382, -10.232], [-0.017, 1.806, -9.917], [0.018, 7.071, -9.916], [-0.001, 3.607, -7.893], [1.588, 6.192, -7.892], [3.043, 3.56, -7.849], [-1.546, 6.179, -7.85], [-0.008, 1.796, -7.29], [0.013, 7.086, -7.288], [1.531, 4.445, -7.232], [-1.537, 4.431, -7.223], [0.005, 7.1, -5.368], [-0.002, 1.785, -5.369], [1.535, 4.442, -5.339], [-1.539, 4.439, -5.334], [1.536, 6.217, -4.725], [1.537, 0.895, -4.738], [3.079, 3.55, -4.74], [-0.0, 3.552, -4.725], [1.538, 6.215, -2.832], [1.538, 0.888, -2.832], [3.076, 3.552, -2.832], [0.0, 3.552, -2.832], [3.076, 5.327, -2.209], [0.0, 5.327, -2.209], [0.0, 0.0, -2.209], [1.538, 2.664, -2.209], [3.076, 5.327, -0.315], [0.0, 5.327, -0.315], [0.0, 0.0, -0.315], [1.538, 2.664, -0.315], [1.538, 6.215, 0.315], [1.538, 0.888, 0.315], [3.076, 3.552, 0.315], [0.0, 3.552, 0.315], [1.538, 6.215, 2.203], [1.538, 0.888, 2.203], [3.076, 3.552, 2.203], [0.0, 3.552, 2.203], [0.0, 7.103, 2.826], [0.0, 1.776, 2.826], [1.538, 4.44, 2.826], [-1.538, 4.44, 2.826], [0.001, 7.101, 4.729], [-0.0, 1.777, 4.728], [1.54, 4.435, 4.726], [-1.54, 4.443, 4.726], [1.542, 6.207, 5.355], [1.537, 0.888, 5.351], [3.077, 3.55, 5.35], [-0.005, 3.558, 5.355], [0.006, 3.554, 7.253], [1.546, 6.216, 7.256], [3.084, 3.517, 7.258], [1.513, 0.907, 7.259], [1.529, 2.676, 7.846], [-3.068, 5.31, 7.851], [-0.008, 5.342, 7.866], [-1.527, 2.645, 7.867], [-0.157, 5.685, 9.739], [-1.304, 2.343, 9.742], [1.464, 2.872, 10.085], [-2.926, 5.151, 10.097], [-0.729, 4.012, 11.381], [1.576, 5.343, 11.383], [-0.644, 6.523, 12.45], [-0.827, 1.509, 12.463], [-2.366, 4.182, 13.724], [0.896, 3.856, 13.742], [3.11, 2.68, 14.777], [0.804, 1.349, 14.777], [-1.377, 2.465, 15.999], [-0.095, 5.57, 16.009], [1.43, 2.933, 17.166], [-2.903, 5.108, 17.171], [-0.74, 4.021, 18.49], [1.568, 5.355, 18.493], [-0.629, 6.497, 19.405], [-0.846, 1.543, 19.396], [-2.352, 4.153, 20.864], [0.869, 3.897, 20.85]]}, "structure_relaxed_in_r2scan": {"lattice_angstrom": [[4.614, 2.664, 0.0], [-3.076, 5.327, 0.0], [1.637, 0.981, 33.804]], "species": ["Rh", "Rh", "Zr", "Zr", "Zr", "Zr", "Si", "Si", "Si", "Si", "C", "C", "C", "C", "Si", "Si", "Si", "Si", "C", "C", "C", "C", "Si", "Si", "Si", "Si", "C", "C", "C", "C", "Si", "Si", "Si", "Si", "C", "C", "C", "C", "Si", "Si", "Si", "Si", "C", "C", "C", "C", "Si", "Si", "Si", "Si", "C", "C", "C", "C", "Si", "Si", "Si", "Si", "C", "C", "C", "C", "Si", "Si", "Zr", "Zr", "Rh", "Rh", "Zr", "Zr", "Zr", "Zr", "Rh", "Rh", "Zr", "Zr", "Zr", "Zr", "Rh", "Rh", "Zr", "Zr", "Zr", "Zr"], "cartesian_positions_angstrom": [[1.476, 1.845, -12.141], [3.82, 3.075, -12.136], [-1.634, 4.527, -10.455], [1.568, 4.324, -10.397], [-0.026, 1.804, -9.919], [0.015, 7.065, -9.918], [0.016, 3.639, -7.922], [1.627, 6.19, -7.923], [3.021, 3.57, -7.871], [-1.548, 6.154, -7.875], [-0.009, 1.797, -7.312], [0.015, 7.082, -7.312], [1.536, 4.457, -7.2], [-1.524, 4.43, -7.192], [0.006, 7.097, -5.38], [-0.001, 1.782, -5.38], [1.535, 4.444, -5.328], [-1.536, 4.435, -5.326], [1.534, 6.219, -4.718], [1.539, 0.895, -4.74], [3.083, 3.548, -4.742], [0.002, 3.546, -4.718], [1.538, 6.215, -2.832], [1.538, 0.888, -2.832], [3.076, 3.552, -2.832], [0.0, 3.552, -2.832], [3.076, 5.327, -2.209], [0.0, 5.327, -2.209], [0.0, 0.0, -2.209], [1.538, 2.664, -2.209], [3.076, 5.327, -0.315], [0.0, 5.327, -0.315], [0.0, 0.0, -0.315], [1.538, 2.664, -0.315], [1.538, 6.215, 0.315], [1.538, 0.888, 0.315], [3.076, 3.552, 0.315], [0.0, 3.552, 0.315], [1.538, 6.215, 2.203], [1.538, 0.888, 2.203], [3.076, 3.552, 2.203], [0.0, 3.552, 2.203], [0.0, 7.103, 2.826], [0.0, 1.776, 2.826], [1.538, 4.44, 2.826], [-1.538, 4.44, 2.826], [0.003, 7.102, 4.728], [0.002, 1.778, 4.728], [1.542, 4.437, 4.728], [-1.537, 4.444, 4.728], [1.545, 6.21, 5.354], [1.541, 0.891, 5.35], [3.081, 3.552, 5.35], [-0.001, 3.559, 5.354], [0.012, 3.555, 7.254], [1.548, 6.222, 7.255], [3.084, 3.525, 7.255], [1.52, 0.906, 7.256], [1.536, 2.677, 7.861], [-3.064, 5.318, 7.863], [-0.001, 5.343, 7.861], [-1.524, 2.653, 7.861], [-0.143, 5.646, 9.742], [-1.33, 2.373, 9.742], [1.463, 2.867, 10.093], [-2.932, 5.152, 10.099], [-0.734, 4.008, 11.416], [1.57, 5.341, 11.416], [-0.66, 6.543, 12.452], [-0.814, 1.481, 12.456], [-2.352, 4.161, 13.701], [0.889, 3.875, 13.708], [3.111, 2.668, 14.763], [0.793, 1.36, 14.764], [-1.402, 2.479, 15.986], [-0.088, 5.532, 15.988], [1.431, 2.904, 17.113], [-2.922, 5.121, 17.1], [-0.758, 4.027, 18.416], [1.546, 5.369, 18.415], [-0.652, 6.504, 19.428], [-0.857, 1.526, 19.354], [-2.385, 4.134, 20.816], [0.829, 3.902, 20.768]]}}], "notes_on_the_results": {"notes": ["in 1 of its 4 cells the two crystals have mixed, so the interface isn't abrupt: the barrier there is that of the mixed layer found, and not of the contact's own crystal and face, and the interface energy includes the heat of that reaction, as far as this thin cell and short search let it go", "the search could add or remove atoms at the chemical potentials given, as if from a reservoir, and the interface energy includes what that gained; had the two crystals been their only source, with pure elements left over, the same cells would give 1.43 J/m², or less if those elements reacted in turn"]}, "run_times": ["structure search with the learned potential PET-MAD, 4 runs (69 to 159 atoms): 462 to 856 s each on 16 vCPUs (AMD EPYC).", "r²SCAN relaxation in our DFT code, 4 runs (69 to 159 atoms): 88 to 363 s each on 16 vCPUs (AMD EPYC, Intel Xeon).", "r²SCAN single point in our DFT code (69 atoms): 124 s on 16 vCPUs (AMD EPYC).", "r²SCAN single point in our DFT code, 3 runs (84 to 159 atoms): 109 to 228 s each on 16 vCPUs (AMD EPYC, Intel Xeon)."]}